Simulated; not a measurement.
{"formula": "CsAgHfS3", "space_group": "P2_1/m", "property": "band gap", "method": {"name": "HSE06, without phonons or spin–orbit coupling, but for the values that name the coupling", "program": "dft", "known_error": "In our tests on nine compounds of Cu with an early transition metal, HSE06 was usually too wide, by 0.3 eV on average, and in two such oxides of Ag it was within 0.25."}, "notes": ["The change that spin–orbit coupling makes to the gap is from HSE06 made self-consistent with it.", "Coordinates of k are in the reciprocal axes of the conventional cell."], "values": {"band_gap_eV": 1.81, "gap_type": "indirect", "valence_top_at": "Γ", "conduction_bottom_at": "zone-boundary point k = (0, 0, 0.5)", "least_direct_gap_eV": 1.89, "least_direct_gap_at": "Γ", "band_gap_with_spin_orbit_eV": 1.81, "least_direct_gap_with_spin_orbit_eV": 1.88}, "structure": {"cell": {"a": 8.712, "b": 3.835, "c": 9.879, "beta": 112.92}, "sites": [["Cs", "2e", 0.2464, 0.25, 0.274], ["Ag", "2e", 0.0675, 0.25, 0.6082], ["Hf", "2e", 0.6839, 0.25, 0.1525], ["S", "2e", 0.1316, 0.25, 0.8766], ["S", "2e", 0.5256, 0.25, 0.8689], ["S", "2e", 0.7474, 0.25, 0.4217]], "relaxed_in": "r²SCAN+rVV10", "starting_structure": "a calculated one from the Open Quantum Materials Database"}, "ground_state": {"method": "r²SCAN+rVV10", "program": "dft", "energy_above_hull_meV_per_atom": 0, "band_gap_eV": 1.23, "band_gap_with_spin_orbit_eV": 1.22, "magnetic_order": "none"}, "run_times": {"this_property": ["HSE06 single point with band energies, 2 runs (12 atoms): 36 s (63 k-points, bands at 4 k-points) and 42 s (18 k-points, bands at 1 k-point) on 16 vCPUs (Intel Xeon).", "HSE06+SOC single point with band energies (12 atoms, 18 k-points, bands at 1 k-point): 1.7 min on 32 vCPUs (Intel Xeon).", "Together these used 74 vCPU-minutes."]}}